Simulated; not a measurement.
{"formula": "Ga5Al", "space_group": "I4/mcm", "property": "plasma frequency and Fermi velocity", "method": {"name": "r²SCAN", "program": "The DFT code and BoltzTraP2 26.3.1", "known_error": "In our tests on 28 metals, its plasma frequencies missed the measured ones by 13% in the median and were mostly too high, most of all in the magnets Fe and FeSn, at 1.7 and 2.6 times the measured."}, "notes": ["BoltzTraP2 interpolated the bands from 1590 irreducible k-points. The sums over the Fermi surface are at 300 K, without spin–orbit coupling. The plasma frequency is Drude's, unscreened. All electrons are taken to have one mean free path λ, which isn't calculated. Correlations that make electrons heavier are left out."], "structure": {"cell": {"a": 6.345, "c": 10.919}, "sites": [["Ga", "4c", 0, 0, 0], ["Ga", "16l", 0.1464, 0.6464, 0.1317], ["Al", "4a", 0, 0, 0.25]], "relaxed_in": "r²SCAN", "starting_structure": "a calculated one from the Alexandria database"}, "values": {"plasma_frequency_eV": 8.13, "rms_fermi_velocity_1e5_m_per_s": 10.9, "resistivity_times_mean_free_path_1e-16_ohm_m2": 8.72, "lowest_plasma_frequency_eV": 7.43, "highest_plasma_frequency_eV": 9.39, "resistivity_times_mean_free_path_along_best_axis_1e-16_ohm_m2": 7.1, "resistivity_times_mean_free_path_along_worst_axis_1e-16_ohm_m2": 9.85}, "ground_state": {"method": "r²SCAN", "program": "dft", "energy_above_hull_meV_per_atom": 108, "magnetic_order": "none"}, "notes_on_the_results": {"notes": ["The plasma frequency is 7.43 eV in the ab plane and 9.39 along c, with a root mean square of 8.13. On their own k-mesh, these sums have 0.39 states per eV and atom at the Fermi level.", "The resistivity times λ is 9.85 × 10⁻¹⁶ Ω m² in the ab plane and 7.10 along c, with a harmonic mean of 8.72."]}, "run_times": {"this_property": ["r²SCAN single point with band energies (12 atoms, 200 k-points, bands at 50 k-points): 18 s on 4 vCPUs (AMD EPYC).", "r²SCAN single point with band energies, 8 runs (12 atoms, 200 k-points): from 11 s (bands at 100 k-points) to 51 s (bands at 1,590 k-points) on 16 vCPUs (AMD EPYC), summing to 3.1 min.", "BoltzTraP2, band interpolation and Boltzmann transport, 5 runs (12 atoms, 8 bands): from 15 s (50 irreducible k-points) to 41 s (1,590 irreducible k-points) on 4 vCPUs (AMD EPYC), summing to 1.8 min.", "Together these used 58 vCPU-minutes."]}}